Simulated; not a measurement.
{"title": "In dissolved in Nb₄N₃", "series": ["Guests in Nb₄N₃, between the sites", "Guests in Nb₄N₃, on the N site", "Guests in Nb₄N₃, on the Nb site", "In in conducting nitrides, between the sites", "In in conducting nitrides, on a metal's site", "In in conducting nitrides, on a non-metal's site"], "method": "Plane-wave PAW DFT in our DFT code, in a neutral periodic cell of the ideal crystal, of fixed size, at 0 K, with no zero-point energy or spin–orbit coupling. The learned potentials PET-MAD-S 1.6 and PET-OMat-S 1.0 proposed starting structures, and give none of the values. r²SCAN relaxed them with quicker settings: a 2×2×2 k-mesh, a smearing of 0.2 eV, coarser grids, larger cores for a host's late metals, and plane waves that fade out around 390 eV. r²SCAN's energies are single points at those structures, on a 6×6×6 mesh (interpolated from a coarser one) with that cutoff at 510 eV and a search for lower electronic and magnetic states, and are extrapolated from a smearing of 0.1 eV to none. PBEsol, RPBE and optB86b-vdW gave single points on the coarse mesh, with spin only where r²SCAN has moments and with those structures stretched to each one's own lattice, and take r²SCAN's correction for the mesh.", "definitions": "A solution energy is that of putting one guest atom in the crystal, and is positive where that costs energy. The guest comes from body-centred tetragonal In. A removed host atom goes to a reservoir at either of two limits. Each is where the host meets that pure element (body-centred cubic Nb; N₂ gas) or, if that comes first, where the other element's vacancies cost nothing. Each method has its own limits, which are named as in r²SCAN. These are outer bounds, which ignore antisites, the host's other compounds and any that the guest would form. A relaxation volume is by how much the defect would swell the crystal at a fixed shape (which the bulk modulus also assumes), from the cell's pressure. The strain energy is roughly what that swelling would take off the solution energy, and hasn't been taken off. A route's highest saddle includes the making of any vacancy, and so is its activation energy in equilibrium, along its easiest direction. Routes and sites that aren't listed aren't compared, and may be lower.", "known_errors": "These solution energies haven't been checked against measurements. Interstitials' barriers in compounds haven't been checked against measurements. In compounds, activation energies were on average 51% off the measured ones, and 9 of 10 were too high. That misses our mark for the values. In tests, a final mesh 1.6 times as dense moved 9 solution energies by 0.03 eV on average (0.9% of their size, and 0.06 eV at most). Cells of twice the size moved 15 solution energies by 0.05 eV on average (1.4% of their size, and 0.19 eV at most). VASP in our DFT code's place moved 9 solution energies by 0.01 eV on average (0.3% of their size, and 0.03 eV at most).", "doubts": ["Some of these results are doubtful; see the notes after them."], "host": {"name": "Nb₄N₃", "structure": "Nb₄N₃ type, which is rock salt with ordered vacancies on a quarter of the nitrogen sites", "space_group": "I4/mmm (139)", "r²SCAN lattice constants, Å": [4.396, 4.396, 8.615], "r²SCAN bulk modulus, GPa": 299, "supercell": "112 sites, at least 12.31 Å from their images", "formation energy, eV per atom": {"r²SCAN": -1.13, "PBEsol": -1.17, "RPBE": -0.84, "optB86b-vdW": -1.16}, "r²SCAN mean Bader charges, e": {"Nb": 1.36, "N": -1.82}, "r²SCAN chemical potentials, in eV from the pure elements'": {"Nb-rich (where N vacancies cost nothing)": {"Nb": -0.1, "N": -2.51}, "N-rich (where Nb vacancies cost nothing)": {"Nb": -1.73, "N": -0.34}}}, "sites": {"on the Nb site": {"solution energy, eV": {"against pure Nb": {"r²SCAN": 3.47, "PBEsol": 3.73, "RPBE": 3.59, "optB86b-vdW": 3.66}, "Nb-rich (where N vacancies cost nothing)": {"r²SCAN": 3.37, "PBEsol": 3.71, "RPBE": 3.52, "optB86b-vdW": 3.64}, "N-rich (where Nb vacancies cost nothing)": {"r²SCAN": 1.75, "PBEsol": 1.67, "RPBE": 2.14, "optB86b-vdW": 1.63}}, "agreement": "r²SCAN, PBEsol, RPBE and optB86b-vdW put its value against pure Nb from 3.47 to 3.73 eV, a spread of 7% of r²SCAN's value.", "in r²SCAN": {"guest's nearest atoms' distances, Å": {"N": [2.28, 2.29, 2.29, 2.29, 2.58], "Nb": [2.86, 2.86, 2.86, 2.86]}, "guest's Bader charge, e": 1.04, "guest's Bader volume, Å³": 13.4, "guest's moment, μB": 0.0, "relaxation volume, Å³": 3.6, "those distances in the perfect crystal, Å": {"N": [2.2, 2.2, 2.2, 2.2, 2.23]}, "guest's distance from the site, Å": 0.38, "largest move of a host atom, Å": 0.08, "strain energy of the fixed cell, eV": 0.01, "atoms around the guest (x y z from it, Å)": "N -2.23 0.00 0.49; N 0.00 -2.23 0.49; N 2.23 0.00 0.49; N 0.00 2.23 0.49; N 0.00 0.00 2.58; Nb 0.00 2.28 -1.72; Nb 2.28 0.00 -1.72; Nb -2.28 0.00 -1.72; Nb 0.00 -2.28 -1.72; Nb -2.22 2.22 0.54; Nb 2.22 -2.22 0.54; Nb -2.22 -2.22 0.54; Nb 2.22 2.22 0.54; Nb -2.19 0.00 2.61; Nb 0.00 -2.19 2.61; Nb 0.00 2.19 2.61; Nb 2.19 0.00 2.61", "each Wyckoff site's energy over the lowest, with the quicker settings, eV": [["4c", 0.4], ["4e", 0.0]]}}, "on the N site": {"solution energy, eV": {"against pure N": {"r²SCAN": 9.98, "PBEsol": 10.12, "RPBE": 9.29, "optB86b-vdW": 9.95}, "Nb-rich (where N vacancies cost nothing)": {"r²SCAN": 7.47, "PBEsol": 7.41, "RPBE": 7.44, "optB86b-vdW": 7.27}, "N-rich (where Nb vacancies cost nothing)": {"r²SCAN": 9.64, "PBEsol": 10.12, "RPBE": 9.27, "optB86b-vdW": 9.95}}, "agreement": "r²SCAN, PBEsol, RPBE and optB86b-vdW put its value against pure N from 9.29 to 10.12 eV, a spread of 8% of r²SCAN's value.", "in r²SCAN": {"guest's nearest atoms' distances, Å": {"Nb": [2.51, 2.51, 2.51, 2.51, 2.54, 2.54], "N": [3.12, 3.12, 3.12, 3.12, 3.12, 3.12, 3.12, 3.12]}, "guest's Bader charge, e": -0.8, "guest's Bader volume, Å³": 18.2, "guest's moment, μB": 0.0, "relaxation volume, Å³": 19.5, "those distances in the perfect crystal, Å": {"Nb": [2.2, 2.2, 2.2, 2.2, 2.23, 2.23]}, "guest's distance from the site, Å": 0.0, "largest move of a host atom, Å": 0.31, "strain energy of the fixed cell, eV": 0.27, "atoms around the guest (x y z from it, Å)": "Nb -2.51 0.00 0.00; Nb 0.00 -2.51 0.00; Nb 0.00 2.51 0.00; Nb 2.51 0.00 0.00; Nb 0.00 0.00 2.54; Nb 0.00 0.00 -2.54; N 0.00 2.22 2.19; N -2.22 0.00 2.19; N -2.22 0.00 -2.19; N 0.00 -2.22 2.19; N 2.22 0.00 2.19; N 0.00 2.22 -2.19; N 2.22 0.00 -2.19; N 0.00 -2.22 -2.19", "each Wyckoff site's energy over the lowest, with the quicker settings, eV": [["2a", 0.0], ["4d", 1.22]]}}, "added, as an interstitial": {"solution energy, eV": {"r²SCAN": 7.75, "PBEsol": 7.35, "RPBE": 7.56, "optB86b-vdW": 7.3}, "agreement": "r²SCAN, PBEsol, RPBE and optB86b-vdW put it from 7.30 to 7.75 eV, a spread of 6% of r²SCAN's value.", "in r²SCAN": {"form": "The guest lies off the sites, 2.08 Å from the nearest.", "guest's nearest atoms' distances, Å": {"Nb": [2.49, 2.49, 2.49, 2.51, 2.52, 2.54], "N": [3.04, 3.04, 3.09, 3.09, 3.09, 3.1, 3.1, 3.1, 3.17, 3.18, 3.18, 3.18]}, "guest's Bader charge, e": -0.51, "guest's Bader volume, Å³": 16.9, "guest's moment, μB": 0.0, "relaxation volume, Å³": 20.4, "atoms around the guest (x y z from it, Å)": "Nb -0.23 -0.01 -2.48; Nb -0.22 0.00 2.48; Nb 2.49 0.00 0.00; Nb -0.07 2.51 0.00; Nb -0.07 -2.51 0.00; Nb -2.54 0.00 0.00; N 2.13 0.00 -2.17; N 2.13 0.00 2.17; N 2.16 2.21 0.00; N 2.16 -2.21 0.00; N -0.06 2.21 -2.17; N -0.06 2.21 2.17; N -0.06 -2.21 -2.17; N -0.06 -2.21 2.17; N -2.33 0.00 2.15; N -2.33 0.00 -2.15; N -2.28 2.22 0.00; N -2.28 -2.22 0.00", "strain energy of the fixed cell, eV": 0.29}}}, "compared": {"Nb-rich (where N vacancies cost nothing)": {"lowest of these sites": {"r²SCAN": "Nb site", "PBEsol": "Nb site", "RPBE": "Nb site", "optB86b-vdW": "Nb site"}, "each route's highest saddle over the guest on its lowest site, eV": {"as an interstitial": {"r²SCAN": 7.34, "PBEsol": 6.68, "RPBE": 6.69, "optB86b-vdW": 6.68}, "by Nb vacancies": {"r²SCAN": 4.74, "PBEsol": 5.27, "RPBE": 4.31, "optB86b-vdW": 5.04}}, "lowest of these routes": {"r²SCAN": "by Nb vacancies", "PBEsol": "by Nb vacancies", "RPBE": "by Nb vacancies", "optB86b-vdW": "by Nb vacancies"}}, "N-rich (where Nb vacancies cost nothing)": {"lowest of these sites": {"r²SCAN": "Nb site", "PBEsol": "Nb site", "RPBE": "Nb site", "optB86b-vdW": "Nb site"}, "each route's highest saddle over the guest on its lowest site, or in a pair with a vacancy where that lies lower, eV": {"as an interstitial": {"r²SCAN": 9.55, "PBEsol": 9.27, "RPBE": 8.76, "optB86b-vdW": 9.42}, "by Nb vacancies": {"r²SCAN": 3.7, "PBEsol": 3.79, "RPBE": 3.64, "optB86b-vdW": 3.76}}, "such a pair's depth under the lowest site, with its vacancy paid for and with no clusters, eV": {"on Nb sites": {"r²SCAN": 0.58, "PBEsol": 0.55, "RPBE": 0.69, "optB86b-vdW": 0.73}}, "lowest of these routes": {"r²SCAN": "by Nb vacancies", "PBEsol": "by Nb vacancies", "RPBE": "by Nb vacancies", "optB86b-vdW": "by Nb vacancies"}}}, "notes_on_the_results": {"doubts": ["The route by Nb vacancies has doubts, which its own record lists."]}, "run_times": ["r²SCAN relaxation of the perfect supercell, in our DFT code (112 atoms): 61 s on 16 vCPUs (AMD EPYC).", "r²SCAN single points at the full cutoff, on the fine mesh with a search for lower electronic states, and on the coarse mesh, in our DFT code (112 atoms): 877 s on 16 vCPUs (AMD EPYC).", "single points in PBEsol, RPBE, optB86b-vdW, in our DFT code (112 atoms): 143 s on 8 vCPUs (AMD EPYC).", "relaxations of a reference crystal or molecule in each functional, in our DFT code, 8 runs (1 to 7 atoms): 7 to 106 s each on 8 vCPUs (AMD EPYC).", "a search for single sites' forms with the learned potential PET-OMat-S 1.0, which only proposes structures, 2 runs (112 atoms): 108 to 182 s each on 4 vCPUs (Intel Xeon).", "r²SCAN relaxations of one site, in our DFT code, 2 runs (112 atoms): 194 to 256 s each on 8 vCPUs (AMD EPYC 9755, Intel Xeon 6975P-C).", "r²SCAN single points at the full cutoff, on the fine mesh with a search for lower electronic states, and on the coarse mesh, in our DFT code, 6 runs (112 to 113 atoms): 41 to 51 s each on one H100.", "single points in PBEsol, RPBE, optB86b-vdW, in our DFT code, 3 runs (112 to 113 atoms): 10 to 32 s each on one H100.", "a search for forms and paths with the learned potential PET-OMat-S 1.0, which only proposes structures, 2 runs (113 atoms): 1,741 to 2,690 s each on 8 vCPUs (AMD EPYC).", "a stretch of the search for the lowest path, which is many r²SCAN relaxations and elastic bands, in our DFT code, 3 runs (113 atoms): 446 to 713 s each on one H100.", "a search for forms and paths with the learned potential PET-MAD-S 1.6, which only proposes structures (113 atoms): 6,164 s on 8 vCPUs (Intel Xeon)."]}